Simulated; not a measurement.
{"formula": "Na4Rh3IrSe8", "space_group": "R-3m", "property": "Mössbauer parameters", "of": {"nucleus": "193Ir"}, "method": {"name": "r²SCAN", "program": "dft", "known_error": "These runs use's own PAW data, which differ from the ground state's."}, "notes": ["Spin–orbit coupling is left out, which can move the gradients at and beside Ir. In our tests it moved some heavy elements' by next to nothing, and Bi's in Bi₂Se₃ by over half."], "structure": {"cell": {"a": 7.572, "c": 19.723}, "sites": [["Na", "3a", 0, 0, 0], ["Na", "9e", 0.5, 0, 0], ["Rh", "9d", 0.5, 0, 0.5], ["Ir", "3b", 0, 0, 0.5], ["Se", "6c", 0, 0, 0.2307], ["Se", "18h", 0.1666, 0.8334, 0.5636]], "relaxed_in": "r²SCAN", "starting_structure": "a calculated one from the Alexandria database"}, "values": {"sites": {"Ir": {"isomer_shift_mm_per_s": -1.02, "quadrupole_splitting_mm_per_s": 1.36, "Vzz_1e21_V_per_m2": 8.8, "asymmetry": 0, "Vzz_axis": "along c"}}}, "ground_state": {"method": "r²SCAN", "program": "dft", "energy_above_hull_meV_per_atom": 22, "magnetic_order": "none"}, "notes_on_the_results": {"notes": ["The parameters are for atoms at rest. Velocities are for the γ ray of 73 keV. The splitting has the sign of eQVzz, for the ground level's tabulated quadrupole moment Q of +751 mb (Stone, IAEA, INDC(NDS)-0833, 2021).", "By Löwdin's projections in the DFT code, Ir's d orbitals hold 7.93 electrons, and dxy + dx²−y² − (dxz + dyz)/2 − dz² is −0.07, with z along the axis of Vzz. These counts move charge from anions to cations, so they compare only between sites with like neighbours, and to about 0.03 electron. A positive imbalance makes Vzz more positive, but uneven p orbitals, which aren't counted, often outweigh it.", "The isomer shift is against Ir metal, from the density at the nucleus by a straight line that is fitted to the measured shifts of 7 sites. So few sites make the known error itself unsure, and five of them are complex ions, which we calculated in salts of our own choice.", "The remaining notes are on the crystal's structure and ground state.", "At its size, the gap in r²SCAN is typically 20 to 40% too narrow, by our tests, and can be under half the real one."]}, "run_times": {"this_property": ["r²SCAN single point with electric field gradients (16 atoms, 5×5×5 k-mesh): 39 s on 4 vCPUs (Intel Xeon).", "r²SCAN single point (16 atoms, 5×5×5 k-mesh): 27 s on 4 vCPUs (Intel Xeon).", "Together these used 4.4 vCPU-minutes."]}}